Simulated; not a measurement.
{"formula": "Ca6RuTe2", "space_group": "P-62m", "property": "a calculation that gave no result", "of": {"calculation": "the spins' linear response", "settings": {"transition": "Curie", "functional": "r2SCAN"}}, "method": {"name": "the spins' linear response, for the crystal as relaxed in r²SCAN+rVV10", "program": "dft"}, "caution": "The crystal's structure or ground state is in some doubt; see the notes after the results.", "structure": {"cell": {"a": 8.308, "c": 4.431}, "sites": [["Ca", "3f", 0.3942, 0, 0], ["Ca", "3g", 0.7649, 0, 0.5], ["Ru", "1a", 0, 0, 0], ["Te", "2d", "1/3", "2/3", 0.5]], "relaxed_in": "r²SCAN+rVV10", "starting_structure": "a calculated one from the Alexandria database"}, "ground_state": {"method": "r²SCAN+rVV10", "program": "dft", "energy_above_hull_meV_per_atom": 118, "magnetic_order": "ferromagnetic", "kind_of_order_is_decided_in_this_method": false}, "notes_on_the_results": {"notes": ["The calculation in r²SCAN gave no ordering temperature. In this calculation the moments die, so there is nothing to couple.", "The remaining notes are on the crystal's structure and ground state.", "The magnetic order is undecided, since the lowest states are too close to rank with confidence. DFT often gives a metal weak moments that the real one lacks, so this one's may not be real."]}, "run_times": {"this_calculation": ["r²SCAN single point (9 atoms, 96 k-points, spin-polarised, light settings): 57 s on 4 vCPUs (Intel Xeon)."]}}